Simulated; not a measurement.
{"formula": "VMo2Si", "space_group": "Ama2", "property": "orbital make-up of the electronic states", "method": {"name": "r²SCAN, with Löwdin's projections of the states", "program": "our DFT code", "known_error": "In our tests on 61 crystals, our DFT code and VASP agreed within 0.05 eV on a centre and 1 point on a share nine times in ten, but another choice of orbitals often changes a share by 10 to 60% of itself, and typically moves a centre by 0.1 eV, or by 0.3 for an early metal's d and 0.7 for a metal's p."}, "notes": ["Our DFT code projects the states on free atoms' orbitals, made orthogonal by Löwdin's method, and our own script averages over energy, so counts and shares are approximate.", "A shell's centre is the mean energy of the middle 80% of its filled states, over all its element's atoms, and its marks are the means around their 10% and 90% points. Its count includes its share of the bonds, so a formally empty shell has one too.", "Energies are from the Fermi level, and states are counted down to −17 eV. A shell may have gaps between its marks, so its centre is a mean and needn't be a level. Weight in a distant band can pull a mark far out, and the centre too.", "Densities of states are of both spins, and are converged to about 5%, except beside narrow peaks and in dips. Those at the Fermi level are averaged over about 0.1 eV, so beside a steep edge they take in its tail.", "The rest of the states lies in shells that aren't named, such as most elements' outer s, or in no orbital, as between the atoms. Most metals' empty p shells aren't projected on, so their neighbours' counts and shares take in part of that weight."], "structure": {"cell": {"a": 4.867, "b": 6.769, "c": 6.769}, "sites": [["V", "4b", 0.25, 0.125, 0], ["Mo", "4a", 0, 0, 0.3762], ["Mo", "4b", 0.25, 0.3758, 0.251], ["Si", "4b", 0.25, 0.2558, 0.6257]], "relaxed_in": "r²SCAN", "starting_structure": "a calculated one from the Open Quantum Materials Database"}, "values": {"filled_shells": {"V 3d": {"electrons_per_atom": 4.0, "centre_eV": -2.08, "lower_mark_eV": -4.4, "upper_mark_eV": -0.6}, "Mo 4d": {"electrons_per_atom": 5.4, "centre_eV": -2.87, "lower_mark_eV": -5.5, "upper_mark_eV": -0.9}, "Si 3p": {"electrons_per_atom": 2.9, "centre_eV": -4.13, "lower_mark_eV": -5.8, "upper_mark_eV": -1.6}}, "states_at_the_fermi_level_per_eV_per_atom": 0.46, "mean_states_per_eV_per_atom_in_ranges_from_the_fermi_level": {"−1.5 to 0 eV": 0.8, "−0.3 to 0 eV": 0.42, "0 to 0.3 eV": 0.51, "0 to 1.5 eV": 0.61}, "shares_at_the_fermi_level_percent": {"Mo 4d": 51, "V 3d": 38, "Si 3p": 6, "the rest": 6}, "states_at_the_fermi_level_per_eV_per_atom_of_its_element": {"V 3d": 0.7, "Mo 4d": 0.46, "Si 3p": 0.1}}, "ground_state": {"method": "r²SCAN", "program": "our DFT code", "energy_above_hull_meV_per_atom": 0, "magnetic_order": "none"}, "notes_on_the_results": {"notes": ["Within 1.5 eV of the Fermi level the density of states, per eV and atom and averaged over about 0.1 eV, is highest (1.37) at −1.25 eV. It stays above half of that from −1.88 to −0.73 eV, which reaches beyond those 1.5 eV. Within 1.5 eV of the Fermi level it is lowest (0.31) at −0.45 eV."]}, "run_times": {"this_property": ["Our DFT code, r²SCAN single point with density of states (8 atoms, 448 k-points, 14×14×14 k-mesh for the density of states): 32 s on 16 vCPUs (AMD EPYC)."]}}